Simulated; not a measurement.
{"formula": "CaAg2NpS4", "space_group": "I-4m2", "property": "relaxed structure and formation energy", "method": {"name": "r²SCAN", "program": "dft", "known_error": "On compounds of Pa to Cm in our tests, with or without rVV10, it missed over 50 measured formation enthalpies by 0.07 to 0.08 eV per atom and 147 volumes by 2.2% on average."}, "notes": ["A learned potential took the relaxation's first steps, and DFT finished it. No distortion of lower symmetry was looked for, except any that an order of spins or orbitals brings, so the crystal may be unstable against one.", "The values with spin–orbit coupling rest on a further run, with no atom moved and the spins started along c. All the others leave it out. With Pa to Cm we haven't tested the coupling's effect on the formation energy against measurement, and it can differ much between functionals and between programs.", "The hull is built from a list of measured and predicted phases of these elements, in the same method. Most of those were relaxed by a learned potential and then loosely by DFT, which in a few left the potential's cell as it was.", "In our tests the cohesive energies of 22 transition metals missed by 0.4 eV per atom on average, and a compound carries its elements' errors in proportion.", "In our tests the cohesive energies of Th to Cm missed by up to 1 eV per atom.", "A label such as Ag1 counts that element's sites, in the structure's order.", "The formation energy is relative to fcc Ag, fcc Ca, α-Np and orthorhombic S₈.", "Our list of phases has no other structure of this formula, so none was compared.", "A partly filled 5f shell has several states in r²SCAN, and a calculation can end in one that is up to 0.1 eV per atom above the lowest, with another gap and another ranking of the magnetic orders.", "The moments on neptunium are the spins alone, without the orbital moment, which opposes the spin and is usually as large or larger. The real moments on neptunium, and their order, may be quite different, or they may vanish.", "Neptunium has no stable isotope, so this crystal is radioactive.", "Its two gaps alone don't show whether spin–orbit coupling has inverted the bands.", "With spin–orbit coupling a gap in r²SCAN is usually too narrow, unless the bands are inverted, so it needn't be nearer the real one than the gap without.", "r²SCAN can choose the wrong magnetic order, or give one to a crystal that really has none."], "values": {"formation_energy_eV_per_atom": -1.347, "energy_above_hull_meV_per_atom": 23, "cohesive_energy_eV_per_atom": 4.35, "band_gap_eV": 0.25, "gap_is_direct": true, "least_direct_gap_eV": 0.25, "density_g_per_cm3": 5.86, "volume_Å3_per_atom": 21.98, "magnetic_order": "ferromagnetic", "kind_of_order_is_decided_in_this_method": true, "net_moment_μB_per_formula_unit": 3.0, "formation_energy_with_spin_orbit_eV_per_atom": -1.339, "band_gap_with_spin_orbit_eV": 0.15, "dimensions_of_bonding": 3, "is_polar": false, "nearest_neighbours_Å": {"Np–S": 2.67, "Ag–S": 2.73, "Ca–S": 2.74}, "neighbours": {"Ag1": "6 S (4 at 2.74 and 2 at 3.08 Å) [AgS₆ octahedron, uneven bonds, angles 84 to 96°]", "Ag2": "6 S (4 at 2.73 and 2 at 3.24 Å) [AgS₆ octahedron, uneven bonds]", "Ca": "6 S (4 at 2.74 and 2 at 2.83 Å) [CaS₆ octahedron, angles 84 to 96°]", "Np": "6 S (2 at 2.67 and 4 at 2.73 Å) [NpS₆ octahedron]", "S1": "3 Ag (2 at 2.73 and 1 at 3.08 Å), 2 Np at 2.73 Å and 1 Ca at 2.83 Å", "S2": "1 Np at 2.67 Å, 3 Ag (2 at 2.74 and 1 at 3.24 Å) and 2 Ca at 2.74 Å"}, "shortest_distances_of_other_pairs_Å": {"Ag–Ca": 3.86, "Ag–Np": 3.86}, "lowest_mixture_of_other_formulas": [{"formula": "Ag2S", "space_group": "Cmcm", "share_of_atoms": 0.375, "formation_energy_eV_per_atom": -0.125, "structure_is_from": "the Materials Project"}, {"formula": "CaS", "space_group": "Fm-3m", "share_of_atoms": 0.25, "formation_energy_eV_per_atom": -2.461, "structure_is_from": "the Materials Project"}, {"formula": "Np3S5", "space_group": "Pnma", "share_of_atoms": 0.25, "formation_energy_eV_per_atom": -2.105, "structure_is_from": "the Materials Project"}, {"formula": "NpS3", "space_group": "P2_1/m", "share_of_atoms": 0.125, "formation_energy_eV_per_atom": -1.451, "structure_is_by_analogy": true}], "energy_above_that_mixture_meV_per_atom": 23}, "structure": {"cell": {"a": 5.455, "c": 11.819}, "sites": [["Ag", "2a", 0, 0, 0], ["Ag", "2c", 0, 0.5, 0.25], ["Ca", "2b", 0, 0, 0.5], ["Np", "2d", 0, 0.5, 0.75], ["S", "4e", 0, 0, 0.2607], ["S", "4f", 0, 0.5, 0.5241]], "relaxed_in": "r²SCAN", "before_relaxation": {"source": "a calculated one from the Alexandria database", "space_group": "I-4m2", "cell": {"a": 5.408, "c": 12.193}, "sites": [["Ag", "2a", 0, 0, 0], ["Ag", "2c", 0, 0.5, 0.25], ["Ca", "2b", 0, 0, 0.5], ["Np", "2d", 0, 0.5, 0.75], ["S", "4e", 0, 0, 0.265], ["S", "4f", 0, 0.5, 0.5305]]}}, "notes_on_the_results": {"notes": ["Through its 6 S, Ag1 shares edges with 4 Ag, 4 Ca and 4 Np, and corners with 4 Ag (Ag–S–Ag 168°) and 2 Ca. Through its 6 S, Ag2 shares edges with 4 Ag, 4 Ca and 4 Np, and corners with 4 Ag (Ag–S–Ag 175°) and 2 Np. Through its 6 S, Ca shares edges with 8 Ag and 4 Np, and corners with 2 Ag and 4 Ca (Ca–S–Ca 168°). Through its 6 S, Np shares edges with 8 Ag and 4 Ca, and corners with 2 Ag and 4 Np (Np–S–Np 175°).", "The band gap is direct, at the zone-boundary point k = (0.5, 0.5, 0.5). Both edges of the gap belong to the majority spin. r²SCAN puts the filled 5f levels of neptunium too high and the empty ones too low, so the real gap may be much wider than r²SCAN's. Here k is in the reciprocal axes of the conventional cell."]}, "run_times": {"relaxation_and_ground_state": ["The learned potential PET-OMat, first guess at the structure, which DFT may not use (8 atoms): 9 s on 4 vCPUs (AMD EPYC).", "r²SCAN single point, 8 runs: from 16 s (8 atoms, 147 k-points, light settings) to 89 s (8 atoms, 256 k-points, spin-polarised) on 4 vCPUs (Intel Xeon), summing to 6.1 min.", "r²SCAN single point, 3 runs (spin-polarised): from 60 s (16 atoms, 64 k-points, light settings) to 2.0 min (32 atoms, 32 k-points, light settings) on 16 vCPUs (Intel Xeon), summing to 4.0 min.", "r²SCAN relaxation, 2 runs (8 atoms, spin-polarised): 60 s (245 k-points, 6 steps) and 67 s (147 k-points, 7 steps) on 16 vCPUs (Intel Xeon).", "r²SCAN single point with band energies (8 atoms, 256 k-points, bands at 71 k-points, spin-polarised): 36 s on 16 vCPUs (Intel Xeon).", "r²SCAN single point with band energies, 2 runs (8 atoms, bands at 12 k-points, spin-polarised): 42 s (75 k-points) and 1.7 min (256 k-points) on 4 vCPUs (Intel Xeon).", "r²SCAN+SOC single point with band energies (8 atoms, 75 k-points, bands at 12 k-points): 2.1 min on 4 vCPUs (Intel Xeon).", "r²SCAN+SOC single point with band energies (8 atoms, 75 k-points, with a search for the band edges over many further k-points): 2.5 min on 16 vCPUs (Intel Xeon).", "Together these used 3.2 vCPU-hours."]}}